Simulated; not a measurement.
{"formula": "SrAl2Si2O8", "space_group": "P-3c1", "property": "spin–orbit splittings at the band edges", "method": {"name": "r²SCAN with spin–orbit coupling", "program": "dft", "known_error": "In our tests on 11 semiconductors with no atom heavier than tellurium, r²SCAN's split-off energies were typically 5% under the measured ones (in Carrier and Wei, arXiv:cond-mat/0403409), while its gaps are usually too narrow, and its spin splittings have had only one test against measurement (Sakano et al., arXiv:1205.3005)."}, "notes": ["The bands, and so the gap, were made self-consistent with spin–orbit coupling, with no atom moved.", "The crystal has an inversion, which with time reversal keeps every level twofold, so no band's spins are split.", "The remaining notes are on the crystal's structure and ground state.", "The gap in r²SCAN is typically 20 to 30% too narrow, by our tests."], "structure": {"cell": {"a": 5.195, "c": 15.22}, "sites": [["Sr", "2b", 0, 0, 0], ["Al", "4d", "1/3", "2/3", 0.1446], ["Si", "4d", "1/3", "2/3", 0.3606], ["O", "4d", "1/3", "2/3", 0.2565], ["O", "12g", 0.0124, 0.41, 0.3993]], "relaxed_in": "r²SCAN", "starting_structure": "a calculated one from the Materials Project"}, "values": {"r²SCAN_gap_without_the_coupling_eV": 5.43, "r²SCAN_gap_with_the_coupling_eV": 5.43, "valence_top_at": "Γ", "conduction_bottom_at": "Γ", "valence_spin_splitting_meV": 0, "valence_spin_splitting_coefficient_α_eV_Å": 0, "conduction_spin_splitting_meV": 0, "conduction_spin_splitting_coefficient_α_eV_Å": 0}, "ground_state": {"method": "r²SCAN", "program": "dft", "energy_above_hull_meV_per_atom": 8, "magnetic_order": "none"}, "notes_on_the_results": {"notes": ["Without the coupling, neither edge is a threefold level that lies clear of the other bands, so no split-off energy is given.", "The remaining notes are on the crystal's structure and ground state.", "The crystal lies 8 meV per atom above another structure of this formula, one from OQMD in space group P2_1/c."]}, "run_times": {"this_property": ["r²SCAN+SOC single point with band energies (26 atoms, 36 k-points, with a search for the band edges over many further k-points): 17 s on 16 vCPUs (AMD EPYC)."]}}